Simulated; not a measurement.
{"formula": "InSiTe3", "space_group": "P-31m", "property": "vacancy", "of": {"defect": "In vacancy", "charge": 0}, "method": {"name": "r²SCAN+rVV10 supercell, relaxed in a fixed cell", "program": "dft", "known_error": "In 25 pure metals the vacancy's energy was 0.3 eV from the measured one on average and up to 1.1 eV off, and five vacancies other than O's in compounds with a gap were 0.2 to 1.1 eV too low; no alloy or metallic compound was checked, and of magnetic compounds only two oxides, whose O vacancies were 0.3 and 0.9 eV too high."}, "notes": ["It is in a supercell of 60 atoms that repeats every 12.3 Å.", "In the compound the chemical potential of In is at most its element's, and wherever it is lower, the vacancy costs less by as much.", "This functional tends to spread holes that may really be localised, with a distortion and a deep level, and no starting structure was made to localise a single one.", "Only the neutral defect was calculated, though in a crystal with a gap a charged one may cost less.", "The values leave out spin–orbit coupling.", "The remaining notes are on the crystal's structure and ground state.", "Without spin–orbit coupling, a narrow gap in r²SCAN+rVV10 of a compound of Sb, Te, Hg or Tl can be too wide as well as too narrow.", "With spin–orbit coupling a gap in r²SCAN+rVV10 is usually too narrow, so it needn't be nearer the real one than the gap without."], "values": {"formation_energy_with_its_atom_put_in_its_element_eV": 3.08, "the_same_with_no_atom_moved_eV": 3.43, "element_as": "fcc In (space group Fm-3m)", "change_of_net_moment_muB": null}, "structure": {"cell": {"a": 7.076, "c": 7.212}, "sites": [["In", "2c", "1/3", "2/3", 0], ["Si", "2e", 0, 0, 0.1602], ["Te", "6k", 0.3389, 0, 0.2627]], "relaxed_in": "r²SCAN+rVV10", "starting_structure": "a calculated one from the Materials Project"}, "ground_state": {"method": "r²SCAN+rVV10", "program": "dft", "energy_above_hull_meV_per_atom": 0, "magnetic_order": "none"}, "notes_on_the_results": {"notes": ["Relaxing moves the nearest atoms: 6 Te by between 0.76 Å inwards and 0.25 Å outwards. The only distance that shortens by 0.4 Å or more, to under 3.6 Å, is Te–Te, from 4.48 to 2.80 Å.", "It has no moment in this cell, where both spins share an odd number of electrons equally, though a lone vacancy would have at least one unpaired. The crystal's gap in r²SCAN+rVV10 is 0.65 eV, and the vacancy leaves 1.0 holes in the valence band or near it. Electrons or holes crowd the band of so small a cell, and an estimate of that, 0.03 eV, has been taken off the energy.", "A learned potential (PET-OMat) gave DFT its first guess. It also pushed the atoms around this vacancy to look for other minima, and the lowest that it reached in that way led DFT to the form that counts. Such a search can miss a still lower one. Three further starting structures for DFT had a new bond between two of the vacancy's anions. Those gave no clearly lower form. Also relaxed: the same site from its first guess, 0.19 eV higher (its largest move is In's 0.18 Å)."]}, "run_times": {"this_property": ["The learned potential PET-OMat, relaxations of a supercell with a vacancy (59 atoms, 1 defect position): 27 s on 16 vCPUs (Intel Xeon).", "r²SCAN+rVV10 relaxation in a fixed cell, 9 runs (9 k-points): from 42 s (59 atoms, 4 steps) to 2.7 min (59 atoms, spin-polarised, 5 steps) on 16 vCPUs (AMD EPYC), summing to 16 min.", "r²SCAN+rVV10 single point, 18 runs (59 atoms): from 27 s (9 k-points) to 2.1 min (9 k-points, spin-polarised) on 16 vCPUs (AMD EPYC), summing to 27 min.", "r²SCAN+rVV10 single point, 2 runs (10 atoms): 16 s (162 k-points) and 22 s (54 k-points) on 4 vCPUs (AMD EPYC).", "Together these used 12 vCPU-hours.", "Its runs, timed or not, include those on the perfect crystal, but not any shared ones behind its element's energy."]}}